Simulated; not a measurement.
{"step": "Mo(Cp)* → Mo(cyclo[CCHCHCHCH])* + H*", "abbreviations": {"Cp": "cyclopentadienyl, C5H5"}, "face": "Mo(110)", "about": "Part of a network of reactions for the thermal atomic layer deposition of Mo on itself. The slab was cut from the crystal at rev-vdW-DF2's lattice (a = 3.149 Å), and is 6.7 Å thick, with its lowest 50% of atoms held. In rev-vdW-DF2's tests of this slab with Cl, CO and an adatom, a finer k-mesh than the energies' moved an energy of adsorption by up to 0.03 eV (1.5%), a wider cell (where the site was the same) by 0.02 eV (0.8%), and more held layers by 0.02 eV (0.9%), where the percentages are of those energies' mean size. ", "method": "Plane-wave PAW DFT in our DFT code. rev-vdW-DF2 made the structures and vibrations, from starts that learned potentials proposed, and r²SCAN+rVV10, optB88-vdW and RPBE are single points on those structures. optB88-vdW is close kin to rev-vdW-DF2, so their agreement shows little, and RPBE has no dispersion, so it binds large fragments too weakly. A star marks what is adsorbed. Each fragment is alone in its cell on a clean face, where a film that grows is crowded and rough. Energies are electronic, with no zero-point energy unless they say so. The slab is Mo64, with its lowest 32 atoms held, in a cell of 1.12 nm² by 25 Å, with a dipole correction. Its k-mesh is 2×2 shifted for structures and 3×3 for energies, which are extrapolated from a Gaussian smearing of 0.2 eV. Each energy had a search for lower electronic states. rev-vdW-DF2's also tested for a magnet, and the other methods have spin only where it found one. Wavenumbers are with the slab held still, so by the reduced mass the stretch of a bond to one of its atoms is too low, by up to about half where that atom is much the lighter. Reactants and products are each at their lowest found, and apart, from runs that aren't among those timed here. Atoms count as bonded within 1.22 times the sum of their covalent radii plus 0.1 Å, and hollows of different stacking aren't told apart.", "search": "The learned potential PET-MAD began 18 scans and 40 guesses with the bonds half made, and refined the lowest, which it also tried at 24 other places. Another learned potential climbed from 32 copies of the lowest tops. A second search began from a low pose of Mo(Cp)* that DFT had relaxed, and DFT also tried pulling that apart. DFT tried 4 of the lowest paths, and a lower one may exist. Moves between sites and conformers are taken to be faster than the step. One calculator jumped between all these structures, which is the likely cause of any warning on its trajectory's energy.", "known_errors": ["Against 15 barriers of small molecules on Ru, Rh, Ir and NiAl, derived from measurements (three are those of functionals that match molecular beams, one of them RPBE), the mean absolute error was 0.41 eV (46% of the mean size) in rev-vdW-DF2, 0.50 (55%) in r²SCAN+rVV10, 0.35 (39%) in optB88-vdW and 0.16 (18%) in RPBE. On average rev-vdW-DF2 put the 7 from the gas 0.56 eV (77%) too low, the 5 splittings on the surface 0.29 eV (31%) too low and the 3 recombinations 0.28 eV (22%) too high. In rev-vdW-DF2, 29 differences between them of over 0.2 eV (0.87 on average) were 58% off, and 86% had the right sign. So rev-vdW-DF2 missed our pass mark (0.2 eV and 25%, with differences under 50% off and 85% right in sign). RPBE met it. Trends between faces are barely tested. No measured case had a halogen, a precursor or a large ligand, or was on Mo or a silicide.", "In all 26 whole reactions that were checked against tabulated enthalpies (of metal halides, carbonyls and RuO₄), all four methods put the way from the gaseous precursor to the film too far uphill, by a mean 1.6 to 1.9 eV a molecule (47% to 57% of the mean size). Their spread doesn't show this error, and how it's shared among the steps is unknown.", "A random 162 steps were searched again on PET-MAD alone, about three times as hard and from another seed. In rev-vdW-DF2 its top was over 0.1 eV lower (about 14% of a typical barrier) in 24, and that much higher in 11. Only 10 of the lower ones were converged saddles that lead to the products, and those were at most 0.5 eV lower.", "As a test of the program alone, VASP made r²SCAN+rVV10 single points on the same structures for 1099 steps of smaller fragments without spin. Its barriers differed from our DFT code's by a mean 0.004 eV (0.6% of their mean size), and by at most 0.03."], "outcome": "The top is a saddle that was converged on DFT's forces, with a negative curvature along its mode. DFT relaxations from its two sides gave the structures before and after it. Those could stop at 0.05 eV/Å, so either may be a shelf and no true minimum.", "top_above_the_reactants_eV": {"rev-vdW-DF2": 0.75, "r²SCAN+rVV10": 0.75, "optB88-vdW": 0.74, "RPBE": 0.72, "range": "0.03 eV, 4% of their mean size (0.01 eV without RPBE)"}, "reaction_energy_eV": {"rev-vdW-DF2": -0.29, "r²SCAN+rVV10": -0.35, "optB88-vdW": -0.28, "RPBE": -0.27, "range": "0.08 eV, 27% of their mean size (0.07 eV without RPBE)", "signs": "agree"}, "rates": {"about": "By transition-state theory, at kT/h over the highest in free energy of the top and the two sides, with no tunnelling, diffusion or count of equivalent paths. Where two fragments meet, a constant is per site, and is to be multiplied by both coverages. The adsorbate's atoms vibrate harmonically on a rigid slab, with imaginary modes and those under 50 cm⁻¹ raised to that, which understates the entropy of what is loosely bound.", "°C": [200, 300, 400], "forward": {"rev-vdW-DF2_zero_point_change_to_the_top_eV": -0.15, "rev-vdW-DF2_prefactor_over_the_top_at_300_°C_per_s": "1.2e+13", "log10_rate_constant_per_s": {"rev-vdW-DF2": [6.6, 7.8, 8.7], "r²SCAN+rVV10": [6.5, 7.7, 8.6], "optB88-vdW": [6.7, 7.9, 8.7], "RPBE": [6.9, 8.0, 8.9], "range": [0.4, 0.3, 0.3], "range_without_RPBE": [0.2, 0.2, 0.1]}}, "backward": {"rev-vdW-DF2_zero_point_change_to_the_top_eV": -0.04, "rev-vdW-DF2_prefactor_over_the_top_at_300_°C_per_s": "1.3e+13", "log10_rate_constant_per_s": {"rev-vdW-DF2": [2.4, 4.3, 5.7], "r²SCAN+rVV10": [1.6, 3.7, 5.1], "optB88-vdW": [2.5, 4.4, 5.8], "RPBE": [2.9, 4.7, 6.0], "range": [1.3, 1.0, 0.9], "range_without_RPBE": [0.9, 0.7, 0.7]}}}, "in_rev-vdW-DF2": {"apart": {"Mo(Cp)*": "Mo to 4 Mo; C to 1 Mo; C to 2 Mo (×4)", "Mo(cyclo[CCHCHCHCH])*": "Mo to 4 Mo; C to 1 Mo (×3); C to 2 Mo (×2)", "H*": "H to 3 Mo"}, "along_the_path": {"before": {"eV_against_the_top_on_the_structures_mesh": -0.78, "parting_C2–H3_Å": 1.12, "bonded": "Mo to 4 Mo; C to 1 Mo; C to 2 Mo (×4)"}, "top": {"eV_against_the_top_on_the_structures_mesh": 0.0, "parting_C2–H3_Å": 1.82, "bonded": "Mo to 4 Mo; C to 1 Mo (×3); C to 2 Mo (×2)"}, "after": {"eV_against_the_top_on_the_structures_mesh": -0.08, "parting_C2–H3_Å": 2.46, "bonded": "Mo to 4 Mo; C to 1 Mo (×3); C to 2 Mo (×2)"}}, "at_the_top": {"bonds_to_the_slab_Å": {"Mo1–Mo(s)": [2.48, 2.48, 2.79, 3.11], "C2–Mo(s)": [2.13], "C4–Mo(s)": [2.47, 2.57], "C6–Mo(s)": [2.32], "C8–Mo(s)": [2.33], "C10–Mo(s)": [2.46, 2.57]}, "own_bonds_Å": {"Mo1–C2": 2.14, "Mo1–H3": 1.78, "C2–C4": 1.47, "C4–C6": 1.47, "C6–C8": 1.48, "C2–C10": 1.47, "C8–C10": 1.47}, "bader_charge_e": -0.92, "bader_charges_e": {"Mo1": 0.39, "C2": -0.37, "C4": -0.22, "C6": -0.22, "C8": -0.22, "C10": -0.22}, "work_function_eV": {"clean": 4.84, "with_it": 4.44}, "d_band_centre_of_the_bonded_atoms_when_clean_eV": -0.21, "largest_move_of_a_slab_atom_Å": 0.09, "wavenumbers_cm-1": "599i 66 102 115 216 222 231 247 272 373 387 542 606 702 708 748 761 835 847 916 932 972 1007 1112 1199 1204 1261 1280 1581 3003 3013 3061 3072", "structure_Å": "Mo1 0.00 0.00 1.98; C2 -1.74 1.24 2.19; H3 -0.73 0.52 3.52; C4 -1.78 2.70 2.12; H5 -0.94 3.31 2.47; C6 -3.17 3.17 2.20; H7 -3.43 4.05 2.79; C8 -4.03 1.97 2.19; H9 -4.95 1.93 2.79; C10 -3.14 0.81 2.12; H11 -3.44 -0.18 2.48; Mo(s) -0.74 -1.42 0.08; Mo(s) -1.65 1.16 0.06; Mo(s) 1.99 -1.41 0.05; Mo(s) 1.09 1.17 0.08; Mo(s) -2.58 3.75 0.03; Mo(s) -4.39 1.19 0.03"}}, "doubts": ["Some of these results are doubtful; see the notes after them."], "notes_on_the_results": {"doubts": ["Mo(Cp)* has a ring that lies on the slab, and holds its Mo by only one carbon, so it's well on the way to splitting.", "Mo(cyclo[CCHCHCHCH])* has a ring that lies on the slab, and holds its Mo by only one carbon, so it's well on the way to splitting."]}, "run_times": ["a search for a fragment's poses with the learned potential PET-MAD (75 atoms): 452 s on 16 vCPUs (AMD EPYC).", "a search for a step's saddles with the learned potential PET-MAD, 2 runs (75 atoms): 649 to 846 s each on 16 vCPUs (AMD EPYC, Intel Xeon).", "rev-vdW-DF2 search for a saddle and its ends in our DFT code, with the learned potential PET-MAD choosing the steps, 3 runs (75 atoms): 973 to 1,357 s each on 16 vCPUs (AMD EPYC).", "rev-vdW-DF2 relaxation of a slab in our DFT code (64 atoms): 29 s on 16 vCPUs (AMD EPYC).", "rev-vdW-DF2 single point on a slab in our DFT code, with a search for lower electronic states, 3 runs (64 to 75 atoms): 20 to 950 s each on 16 vCPUs (AMD EPYC, Intel Xeon).", "r²SCAN+rVV10 single point on a slab in our DFT code, with a search for lower electronic states, 2 runs (64 to 75 atoms): 166 to 260 s each on 16 vCPUs (AMD EPYC, Intel Xeon).", "optB88-vdW single point on a slab in our DFT code, with a search for lower electronic states, 2 runs (64 to 75 atoms): 41 to 141 s each on 16 vCPUs (AMD EPYC, Intel Xeon).", "RPBE single point on a slab in our DFT code, with a search for lower electronic states, 2 runs (64 to 75 atoms): 41 to 45 s each on 16 vCPUs (AMD EPYC).", "searches for saddles and their ends with a learned potential, and not DFT (75 atoms): 17 s on one shared H100.", "rev-vdW-DF2 force constants of an adsorbate by finite differences in our DFT code, 2 runs (75 atoms): 587 to 651 s each on 16 vCPUs (AMD EPYC)."]}